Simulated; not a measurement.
{"fragment": "CH3CH2CH2CH", "formula": "C4H8", "face": "Ir(211)", "about": "Part of a network of reactions for the thermal atomic layer deposition of Ir on itself. The slab was cut from the crystal at rev-vdW-DF2's lattice (a = 3.859 Å), and is 8.5 Å thick, with its lowest 50% of atoms held. It has (111) terraces three atoms wide, between (100) steps. In rev-vdW-DF2's tests of this slab with Cl, CO and an adatom, a finer k-mesh than the energies' moved an energy of adsorption by up to 0.008 eV (0.4%), a wider cell (where the site was the same) by 0.009 eV (0.5%), and more held layers by 0.02 eV (1.2%), where the percentages are of those energies' mean size.", "method": "Plane-wave PAW DFT. rev-vdW-DF2 made the structures and vibrations, from starts that learned potentials proposed, and r²SCAN+rVV10, optB88-vdW and RPBE are single points on those structures. optB88-vdW is close kin to rev-vdW-DF2, so their agreement shows little, and RPBE has no dispersion, so it binds large fragments too weakly. A star marks what is adsorbed. Each fragment is alone in its cell on a clean face, where a film that grows is crowded and rough. Energies are electronic, with no zero-point energy unless they say so. The slab is Ir72, with its lowest 36 atoms held, in a cell of 1.09 nm² by 27.5 Å, with a dipole correction. Its k-mesh is 2×2 shifted for structures and 3×3 shifted for energies, which are extrapolated from a Gaussian smearing of 0.2 eV. Each energy had a search for lower electronic states. rev-vdW-DF2's also tested for a magnet, and the other methods have spin only where it found one. Free molecules and solids were relaxed in rev-vdW-DF2 too, in cells and meshes of their own, and each method has one cutoff for them and the slab. Atoms count as bonded within 1.22 times the sum of their covalent radii plus 0.1 Å, and hollows of different stacking aren't told apart. Wavenumbers are with the slab held still, so by the reduced mass the stretch of a bond to one of its atoms is too low, by up to about half where that atom is much the lighter.", "search": "The learned potential PET-MAD relaxed 112 starts, which were made by docking it at random sites. It then tried 64 changes to the lowest. Another learned potential relaxed 144 more starts. DFT relaxed 5 of the proposed structures.", "known_errors": ["Against 9 binding energies of H, O and small molecules on Ru, Rh and Ir, derived from measurements, the mean absolute error was 0.33 eV (29% of the mean size) in rev-vdW-DF2, 0.49 (43%) in r²SCAN+rVV10, 0.33 (29%) in optB88-vdW and 0.29 (25%) in RPBE. In rev-vdW-DF2, all of them were too strong. RPBE's error is mostly that of NH₃ and two alkanes, which it binds too weakly or not at all. In rev-vdW-DF2, 7 differences between them of over 0.2 eV (0.61 on average) were 25% off, and 100% had the right sign. So rev-vdW-DF2 missed our pass mark (0.2 eV and 25%, with differences under 50% off and 85% right in sign). Trends between faces are barely tested. No measured case had a halogen, a precursor or a large ligand, or was on Mo or a compound.", "A random 75 early fragments were searched again, about three times as hard and from another seed. In rev-vdW-DF2 that found a state over 0.1 eV lower (3% of a mean formation energy) in 6 of them, by at most 0.8 eV. The larger ones among them had had about 50 to 65 starts on PET-MAD, where later ones have 112."], "first_starts_that_became_something_else_on_PET-MAD": {"CH3CH2CH2C* + H*": 23, "cyclo[CH(CH3)CH2CH2]*": 1, "CH3CH2CHCH* + H*": 1}, "formation_energy_eV": {"reaction": "4 CH4(g) → CH3CH2CH2CH* + 4 H2(g)", "rev-vdW-DF2": 1.61, "r²SCAN+rVV10": 1.75, "optB88-vdW": 1.58, "RPBE": 2.87, "range": "1.29 eV, 66% of their mean size (0.17 eV without RPBE)", "signs": "agree"}, "in_rev-vdW-DF2": {"bonded": "C to 2 Ir", "bonds_to_the_slab_Å": {"C1–Ir(s)": [2.07, 2.08]}, "own_bonds_Å": {"C1–C3": 1.51, "C3–C6": 1.54, "C6–C9": 1.53}, "bader_charge_e": -0.16, "bader_charges_e": {"C1": -0.29, "C3": 0.04, "C6": 0.05, "C9": 0.03}, "work_function_eV": {"clean": 5.53, "with_it": 5.17}, "d_band_centre_of_the_bonded_atoms_when_clean_eV": -1.9, "largest_move_of_a_slab_atom_Å": 0.08, "wavenumbers_cm-1": "46 52 85 99 192 218 243 358 411 560 702 726 834 863 986 1013 1037 1057 1166 1214 1252 1274 1303 1359 1397 1427 1441 1446 2884 2893 2908 2918 2924 2948 2987 3006", "poses_and_their_eV_above_it_on_the_structures_mesh": [["C to 2 Ir", 0.0], ["C to 2 Ir", 0.02], ["C to 2 Ir", 0.05]], "structure_Å": "C1 0.00 0.00 1.58; H2 -0.55 -0.60 2.34; C3 0.88 1.06 2.20; H4 1.50 0.58 2.98; H5 1.57 1.48 1.45; C6 0.08 2.22 2.83; H7 -0.54 2.67 2.04; H8 -0.61 1.83 3.59; C9 1.01 3.28 3.43; H10 1.67 3.70 2.66; H11 1.64 2.86 4.23; H12 0.43 4.11 3.86; Ir(s) -1.33 0.47 0.06; Ir(s) 0.73 -1.22 0.07"}, "run_times": ["a search for a fragment's poses with the learned potential PET-MAD (84 atoms): 520 s on 16 vCPUs (AMD EPYC).", "relaxations with a learned potential, and not DFT (84 atoms): 33 s on one shared H100.", "rev-vdW-DF2 relaxation of a slab, 6 runs (72 to 84 atoms): 37 to 637 s each on 16 vCPUs (AMD EPYC, Intel Xeon).", "rev-vdW-DF2 single point on a slab, with a search for lower electronic states, 3 runs (72 to 84 atoms): 43 to 546 s each on 16 vCPUs (AMD EPYC).", "r²SCAN+rVV10 single point on a slab, with a search for lower electronic states, 2 runs (72 to 84 atoms): 298 to 302 s each on 16 vCPUs (AMD EPYC, Intel Xeon).", "optB88-vdW single point on a slab, with a search for lower electronic states, 2 runs (72 to 84 atoms): 76 to 225 s each on 16 vCPUs (AMD EPYC, Intel Xeon).", "RPBE single point on a slab, with a search for lower electronic states, 2 runs (72 to 84 atoms): 53 to 214 s each on 16 vCPUs (AMD EPYC, Intel Xeon).", "rev-vdW-DF2 force constants of an adsorbate by finite differences in the DFT code, 2 runs (84 atoms): 1,018 to 1,201 s each on 16 vCPUs (AMD EPYC, Intel Xeon)."]}